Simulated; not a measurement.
{"formula": "MgCdZn2Te4", "space_group": "I-42m", "property": "point defect", "of": {"defect": "Co on Mg's site"}, "method": {"name": "r²SCAN+rVV10 supercell at one k-point, searched from several starting structures in PBEsol, corrected for its size, and set against HSE06's band edges", "program": "VASP 6.6.1, with our DFT code for the band edges and the permittivity, and pydefect 0.10.1 for the correction", "known_error": "Twenty-nine levels of Ti to Cu, nearly all in tetrahedral semiconductors, were 0.2 eV from measured ones on average, but both in gaps of over 3.5 eV were 0.8 too high; formation energies were 0.5 eV off for Schottky and Frenkel pairs, nearly all in halides, and a like calculation of neutral oxygen vacancies was 0.8 eV off."}, "notes": ["Charges from +3 to −3 were calculated, in a supercell of 48 atoms whose images lie 11.7 Å apart. There, at one mean-value k-point, away from Γ, VASP relaxed 37 defect structures with PBEsol, and then, with r²SCAN+rVV10, the best at each charge that the defect held. A relaxation stops, often at its first step in the second functional, once it is predicted to gain under 4 meV more in the first or 8 meV in the second, and that gain is counted. One that runs out of steps may have up to 50 meV left. The size correction (after Kumagai and Oba) uses a static permittivity of 9.5 to 9.6 by axis.", "The remaining notes are on the crystal's structure and ground state.", "The gap in r²SCAN+rVV10 is typically 20 to 30% too narrow, by our tests.", "With spin–orbit coupling a gap in r²SCAN+rVV10 is usually too narrow, so it needn't be nearer the real one than the gap without."], "caution": "Some of these results are doubtful; see the notes after them.", "structure": {"cell": {"a": 6.249, "c": 12.684}, "sites": [["Mg", "2a", 0, 0, 0], ["Cd", "2b", 0, 0, 0.5], ["Zn", "4d", 0, 0.5, 0.25], ["Te", "8i", 0.2469, 0.2469, 0.134]], "relaxed_in": "r²SCAN+rVV10", "starting_structure": "a calculated one from the Alexandria database"}, "values": {"host_band_gap_eV": 2.24, "stable_charges": [0, -1], "further_charges_may_be_stable": true, "transition_levels": [{"charges": "0/-1", "above_valence_band_eV": 1.62, "below_conduction_band_eV": 0.62}], "formation_energy_with_fermi_level_at_valence_band_top_eV": {"+2": 1.23, "+1": 0.49, "0": 0.36, "-1": 1.98, "-2": 5.13}, "formation_energy_with_fermi_level_in_mid_gap_eV": 0.36, "growth_for_these_energies": {"favours_the_defect": "most", "chemical_potentials_from_elements_at_0_K_eV": {"Co": 0.0, "Mg": -1.77}, "in_equilibrium_with": ["the phases into which the crystal would decompose, in its place", "elemental Co", "solid MgTe from the Materials Project", "solid CoTe₂ from the Materials Project"]}, "unpaired_electrons": {"0": 3, "-1": 2}, "capture_of_a_carrier": {"charge_before": -1, "captures": "hole", "zero_phonon_line_eV": 1.62, "relaxation_energy_eV": 0.17, "mean_phonon_energy_meV": 16, "huang_rhys_factor": 10.7, "classical_barrier_to_nonradiative_capture_eV": 3.03, "emission_peak_if_radiative_eV": 1.45, "emission_width_at_300_K_eV": 0.23}}, "ground_state": {"method": "r²SCAN+rVV10", "program": "our DFT code", "energy_above_hull_meV_per_atom": 17, "magnetic_order": "none"}, "notes_on_the_results": {"notes": ["Aligned by the mean electrostatic potential, HSE06's valence-band top lies 0.25 eV below r²SCAN+rVV10's, and its conduction-band bottom 0.18 eV above r²SCAN+rVV10's, whose gap is 1.81 eV with the supercell's settings. These values leave out spin–orbit coupling, which narrows the ground state's gap by 0.27 eV. Unless it is said below, a deep level stays put while those edges move, so its depth changes by that edge's shift.", "No positive state was found to be stable in the gap (though the crossing (+1/0) lies only 0.13 eV inside the valence band).", "At a charge of 0, with three unpaired electrons and 89% of the atoms' spin on one Co, it has 4 Te at 2.62 Å, where Mg had 4 Te at 2.77 Å. At a charge of −1, with two unpaired electrons and 97% of the atoms' spin on one Co, it has 4 Te at 2.58 to 2.62 Å, where Mg had 4 Te at 2.77 Å.", "These energies put the crystal 17 meV per atom above its competing phases of other formulas, which is within the functional's error, so it is taken as level with them, which narrows the chemical potentials' range or fixes them.", "At a charge of −1 the defect can capture a hole from the valence-band top, which frees 1.62 eV. The atoms then move, by 3.0 amu^½ Å in mass-weighted distance, and give 0.17 eV to phonons, so the emission peaks at 1.45 eV. Of that relaxation, 0.07 eV is the correction for the cell's size, mostly for the ions' polarisation beyond it. The motion and its forces are only those within the cell. By the forces that set off that motion, the phonons' mean energy is 16 meV, and so the Huang–Rhys factor is 11. That makes the band 0.12 eV wide at half its height in the cold, and 0.23 eV at 300 K. The two states' parabolas cross 3.0 eV up, which is the classical barrier to capture without light. Any error in HSE06's gap passes into these energies. Stiff modes rule the phonons' mean energy, so the Huang–Rhys factor is a lower bound. This isn't the light of a transition within Co's own d or f shells, which wasn't calculated. In our tests in GaN, this method's emission peaks were 0.15 to 0.9 eV too low.", "Where Co has a partly filled d or f shell, its levels are less sure, since r²SCAN misplaces such a shell. At a charge of +3 a state with two unpaired electrons lay lowest in PBEsol, but had some of its charge in a band. So the one that was kept, with no unpaired electrons, may be an excited state, and that charge more stable than it seems.", "With the Fermi level at the valence-band top, the formation energy is 1.81 eV at a charge of +3 and 8.65 eV at −3. By these runs those charges are never stable, and in a larger cell the defect may not keep them.", "With the Fermi level less than 0.25 eV below the conduction-band bottom its energy is below zero, so it would form until it had pushed the Fermi level back.", "At a charge of +2, where it isn't stable, the last carriers may be the band's own, which only so small a cell holds near the defect. Only the nearest neighbours are listed, so longer bonds may be left out."]}, "run_times": {"this_property": ["Our DFT code, r²SCAN single point, 2 runs (8 atoms): 4 s (36 k-points) and 11 s (147 k-points) on 4 vCPUs.", "Our DFT code, r²SCAN single point with band energies, 2 runs (8 atoms, 36 k-points): 6 s (bands at 17 k-points) and 15 s (bands at 39 k-points) on 4 vCPUs (AMD EPYC).", "Our DFT code, HSE06 single point with band energies (8 atoms, 75 k-points, bands at 3 k-points): 95 s on 16 vCPUs (AMD EPYC).", "Our DFT code, r²SCAN single point with band energies (8 atoms, 75 k-points, bands at 4 k-points): 10 s on 4 vCPUs (AMD EPYC).", "Our DFT code, r²SCAN DFPT Γ-point phonons, permittivity and Born charges with their ground state (8 atoms, 75 k-points, 6×6×6 k-mesh for the density and further k-points of its own for the field's response): 44 s on 16 vCPUs (AMD EPYC).", "pydefect, finite-size charge corrections, 44 runs: 2 to 4 s each on 4 vCPUs (AMD EPYC), summing to 2.1 min.", "Its runs, timed or not, include those on the perfect crystal, and any on an element, but not those behind its hull of competing phases."]}}